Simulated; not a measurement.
{"formula": "In3CrF6", "space_group": "R-3", "property": "surface energy and band edges", "of": {"face": "(0 1 -1 2)", "termination": "In, with F at 0.92 Å beneath it as cut"}, "method": {"name": "r²SCAN+U (U = 1 eV on Cr) on a slab", "program": "dft"}, "notes": ["The cut isn't flat, but goes round some atoms.", "With a U, the d or f electrons at a face may have several states, and no other was sought.", "The slab is bare and stoichiometric. A learned potential (PET-OMat) chose its cut and starting positions, from which r²SCAN+U relaxed it.", "The remaining notes are on the crystal's structure and ground state.", "In our tests on five chlorides and bromides, the gap in r²SCAN with a U was up to 1.5 eV too narrow. We have tested no fluoride, whose gap may be several eV too narrow.", "r²SCAN+U can choose the wrong magnetic order, or give one to a crystal that really has none."], "caution": "Some of these results are doubtful; see the notes after them.", "structure": {"cell": {"a": 8.914, "c": 14.353}, "sites": [["In", "18f", 0.0294, 0.2395, 0.2502], ["Cr", "3a", 0, 0, 0], ["Cr", "3b", 0, 0, 0.5], ["F", "18f", 0.0898, 0.2071, 0.5738], ["F", "18f", 0.0991, 0.8951, 0.9223]], "relaxed_in": "r²SCAN+U (U = 1 eV on Cr)", "starting_structure": "a calculated one from the Alexandria database", "slab": {"atoms": 40, "thickness_A": 10.5, "surface_cell": {"a": 7.03, "b": 8.91, "gamma": 90.0}}}, "values": {"surface_energy_J_per_m2": null, "ionisation_energy_eV": null, "electron_affinity_eV": null}, "ground_state": {"method": "r²SCAN+U", "program": "dft", "energy_above_hull_meV_per_atom": 20, "magnetic_order": "ferromagnetic", "kind_of_order_is_decided_in_this_method": false}, "notes_on_the_results": {"notes": ["More than 3.5 Å below the face, neighbouring atoms move 0.5 Å against each other as the slab relaxes, so it may no longer be a piece of this crystal. So its figures are unreliable, and none is given as a value.", "The cut breaks 3.2 In–F (2.45 Å) bonds per nm², besides 9.6 In–F (2.74 to 2.85 Å) contacts, for the two new faces together.", "The remaining notes are on the crystal's structure and ground state.", "The magnetic order is undecided, since the lowest states are too close to rank with confidence.", "The gap depends on the order: in r²SCAN+U and on the same k-points, another state, with opposed spins and no net moment, has a gap that is 0.18 eV wider."], "on_the_method": {"known_error": "None applies, since it gives no value."}}, "run_times": {"this_property": ["The learned potential PET-OMat, first guess at the structure, which DFT may not use (20 atoms): 8 s on 4 vCPUs (AMD EPYC).", "The learned potential PET-OMat, screening and relaxations of candidate slabs, 4 runs: from 2.0 min (at most 96 atoms, 1 face) to 8.5 min (at most 96 atoms, 13 faces) on 16 vCPUs (AMD EPYC), summing to 19 min.", "r²SCAN+U relaxation in a fixed cell, 10 runs (spin-polarised, cell with vacuum): from 50 s (40 atoms, 6 k-points, 7 steps) to 5.5 min (120 atoms, 4 k-points, 11 steps) on 16 vCPUs, summing to 26 min.", "r²SCAN+U single point, 14 runs (spin-polarised): from 14 s (40 atoms, 4 k-points, cell with vacuum) to 3.0 min (120 atoms, 4 k-points, cell with vacuum) on 16 vCPUs, summing to 14 min.", "r²SCAN+U single point, 2 runs (20 atoms, spin-polarised): 21 s (36 k-points) and 56 s (45 k-points) on 4 vCPUs.", "r²SCAN+U single point with band energies, 4 runs (spin-polarised, cell with vacuum): from 3.1 min (100 atoms, 6 k-points, bands at 17 k-points) to 5.5 min (120 atoms, 4 k-points, bands at 14 k-points) on 16 vCPUs, summing to 18 min.", "r²SCAN+U single point with band energies (20 atoms, 3×3×3 k-mesh, bands at 1 k-point, spin-polarised): 10 s on 4 vCPUs (AMD EPYC).", "HSE06 single point with band energies (20 atoms, 3×3×3 k-mesh, bands at 4 k-points, spin-polarised): 51 s on 16 vCPUs (AMD EPYC).", "HSE06 single point, 3 runs (4 k-points, spin-polarised, cell with vacuum): from 3.0 min (60 atoms) to 18 min (80 atoms) on 16 vCPUs, summing to 25 min.", "Together these used 27 vCPU-hours.", "These runs were for 6 cuts of its faces together."]}}